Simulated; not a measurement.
{"formula": "BiSb3Te6", "space_group": "Cm", "property": "band gap under pressure", "method": {"name": "r²SCAN+rVV10, from cells of slightly less and more volume with the shape and atoms relaxed, at 0 K", "program": "dft", "known_error": "In our tests of r²SCAN on nine mostly stiff crystals without moments, the gap's dE/d ln V was on average 1.0 eV from the measured one and its dE/dP 7 meV per GPa, though a soft crystal's error per GPa can be many times that."}, "notes": ["Its molecules, chains or layers are only weakly bound to one another, so the modulus, and any slope per GPa, is rough.", "The remaining notes are on the crystal's structure and ground state.", "The ground state's two gaps alone don't show whether spin–orbit coupling has inverted the bands.", "Without spin–orbit coupling, the gap in r²SCAN+rVV10 of a compound of Pb, Bi or Po can be far wider than the real one, as it is in PbTe and Bi₂Te₃.", "With spin–orbit coupling a gap in r²SCAN+rVV10 is usually too narrow, unless the bands are inverted, so it needn't be nearer the real one than the gap without."], "caution": "Some of these results are doubtful; see the notes after them.", "structure": {"cell": {"a": 20.88, "b": 4.313, "c": 7.473, "beta": 96.87}, "sites": [["Bi", "2a", 0, 0, 0], ["Sb", "2a", 0.1931, 0, 0.3981], ["Sb", "2a", 0.4961, 0, 0.5022], ["Sb", "2a", 0.6881, 0, 0.8981], ["Te", "2a", 0.095, 0, 0.6962], ["Te", "2a", 0.2715, 0, 0.0896], ["Te", "2a", 0.4147, 0, 0.7988], ["Te", "2a", 0.5965, 0, 0.2028], ["Te", "2a", 0.7718, 0, 0.5937], ["Te", "2a", 0.9153, 0, 0.3132]], "relaxed_in": "r²SCAN+rVV10", "starting_structure": "a calculated one from the Alexandria database"}, "values": {"gap_slope_with_pressure_meV_per_GPa": -140, "gap_slope_with_log_volume_eV": 3.99, "least_direct_gap_slope_with_log_volume_eV": 3.99, "hydrostatic_bulk_modulus_GPa": 28.4}, "measured": ["Measured on Bi(SbTe2)3 (alloy, R-3m): bulk modulus 39 GPa (ultrasonic pulse-echo).", "Measured on Bi0.5Sb1.5Te3 (alloy, R-3m): bulk modulus 43.7 GPa (initial sample before powdering, 4 mass% excess Te, ultrasonic)."], "ground_state": {"method": "r²SCAN+rVV10", "program": "dft", "energy_above_hull_meV_per_atom": 0, "band_gap_eV": 0.37, "band_gap_with_spin_orbit_eV": 0.08, "magnetic_order": "none"}, "notes_on_the_results": {"notes": ["With 1% less and more volume (steps of 0.01 in ln V), and the shape and atoms relaxed, the pressure changes by +0.30 and −0.27 GPa, which is a bulk modulus of 28.4 GPa. Each 1% of volume changes a by 0.65%, b by 0.17% and c by 0.17%, and the angles too.", "The r²SCAN+rVV10 gap changes by −40 meV when squeezed and by +40 meV when stretched, so dE/d ln V is 3.99 eV and dE/dP is −140.5 meV per GPa.", "The gap stays direct, so the least direct gap has nearly the same slope.", "Spin–orbit coupling more than halves the gap in r²SCAN+rVV10, so these values, which leave it out, may be far off."]}, "run_times": {"this_property": ["r²SCAN+rVV10 relaxation in a fixed cell, 9 runs (10 atoms, 135 k-points): from 12 s (1 step) to 39 s (5 steps) on 16 vCPUs (AMD EPYC), summing to 3.5 min.", "r²SCAN+rVV10 single point with band energies, 3 runs (10 atoms, 80 k-points, bands at 33 k-points): 10 to 13 s each on 16 vCPUs (AMD EPYC), summing to 33 s.", "Together these used 66 vCPU-minutes."]}}